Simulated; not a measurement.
{"formula": "Ti4Nb2Zn3C3", "space_group": "C2/c", "property": "orbital make-up of the electronic states", "method": {"name": "r²SCAN, with Löwdin's projections of the states", "program": "our DFT code", "known_error": "In our tests on 61 crystals, our DFT code and VASP agreed within 0.05 eV on a centre and 1 point on a share nine times in ten, but another choice of orbitals often changes a share by 10 to 60% of itself, and typically moves a centre by 0.1 eV, or by 0.3 for an early metal's d and 0.7 for a metal's p."}, "notes": ["Our DFT code projects the states on free atoms' orbitals, made orthogonal by Löwdin's method, and our own script averages over energy, so counts and shares are approximate.", "A shell's centre is the mean energy of the middle 80% of its filled states, over all its element's atoms, and its marks are the means around their 10% and 90% points. Its count includes its share of the bonds, so a formally empty shell has one too.", "In our tests against measurement (in arXiv:1505.05245 and arXiv:2007.11150), r²SCAN put the d states of Zn and Cd 1.6 to 3.2 eV too high.", "Energies are from the Fermi level, and states are counted down to −17 eV. A shell may have gaps between its marks, so its centre is a mean and needn't be a level. Weight in a distant band can pull a mark far out, and the centre too.", "Densities of states are of both spins, and are converged to about 5%, except beside narrow peaks and in dips. Those at the Fermi level are averaged over about 0.1 eV, so beside a steep edge they take in its tail.", "The rest of the states lies in shells that aren't named, such as most elements' outer s, or in no orbital, as between the atoms. Most metals' empty p shells aren't projected on, so their neighbours' counts and shares take in part of that weight."], "structure": {"cell": {"a": 9.203, "b": 5.314, "c": 13.859, "beta": 102.93}, "sites": [["Ti", "8f", 0.1112, 0.0846, 0.0826], ["Ti", "8f", 0.2227, 0.0827, 0.4174], ["Nb", "8f", 0.0512, 0.4168, 0.9049], ["Zn", "4e", 0, 1.0148, 0.25], ["Zn", "8f", 0.2137, 0.3698, 0.249], ["C", "4c", 0.25, 0.25, 0], ["C", "8f", 0.0826, 0.252, 0.5001]], "relaxed_in": "r²SCAN", "starting_structure": "a calculated one from the Open Quantum Materials Database"}, "values": {"filled_shells": {"Ti 3d": {"electrons_per_atom": 2.9, "centre_eV": -2.27, "lower_mark_eV": -6.5, "upper_mark_eV": -0.4}, "Nb 4d": {"electrons_per_atom": 4.2, "centre_eV": -2.7, "lower_mark_eV": null, "upper_mark_eV": -0.5}, "Zn 3d": {"electrons_per_atom": 9.9, "centre_eV": -6.97, "lower_mark_eV": -7.3, "upper_mark_eV": -6.7}, "C 2p": {"electrons_per_atom": 3.3, "centre_eV": -3.88, "lower_mark_eV": -5.3, "upper_mark_eV": -2.5}}, "states_at_the_fermi_level_per_eV_per_atom": 0.46, "mean_states_per_eV_per_atom_in_ranges_from_the_fermi_level": {"−1.5 to 0 eV": 0.66, "−0.3 to 0 eV": 0.45, "0 to 0.3 eV": 0.58, "0 to 1.5 eV": 0.49}, "shares_at_the_fermi_level_percent": {"Ti 3d": 52, "Nb 4d": 29, "C 2p": 4, "Zn 3d": 1, "the rest": 13}, "states_at_the_fermi_level_per_eV_per_atom_of_its_element": {"Ti 3d": 0.72, "Nb 4d": 0.8, "Zn 3d": 0.017, "C 2p": 0.073}}, "ground_state": {"method": "r²SCAN", "program": "our DFT code", "energy_above_hull_meV_per_atom": 65, "magnetic_order": "none"}, "notes_on_the_results": {"notes": ["Part of Nb 4d lies far down, among the s bands, which pull its lower mark down to −7.1 eV, so that isn't given as a value.", "Within 1.5 eV of the Fermi level the density of states, per eV and atom and averaged over about 0.1 eV, is highest (0.77) at −0.70 eV. It stays above half of that from −1.68 to +0.58 eV, which reaches beyond those 1.5 eV. Within 1.5 eV of the Fermi level it is lowest (0.36) at +0.65 eV."]}, "run_times": {"this_property": ["Our DFT code, r²SCAN single point with density of states (24 atoms, 8×8×8 k-mesh, 15×15×15 k-mesh for the density of states): 6.9 min on 16 vCPUs (Intel Xeon)."]}}